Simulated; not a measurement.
{"formula": "CsBaZnF6", "space_group": "Imma", "property": "magnetic ground state among collinear orders", "method": {"name": "r²SCAN", "program": "dft", "known_error": "On insulators without a U in our tests, it told rightly whether a magnet has a net moment or is an antiferromagnet in 124 of 135, missed measured ordered moments by 0.4 μB on average, and gave an order to 9 of 22 that really have none. Its competing phases and elements may have used any of our builds. Put on one zero, their energies agreed within 0.13 meV per atom in nine of ten, but about one magnetic run in fifty ended in another state."}, "notes": ["The moments are spins alone, and a site's is that within a sphere whose radius is about 0.4 of its atom's shortest bond.", "A label such as F3 counts that element's sites, in the structure's order.", "By the formula's charges, its anions' p bands have holes, which r²SCAN tends to spread too far. A real crystal would probably trap those, on single anions or between two, and so have a wider gap."], "caution": "Some of these results are doubtful; see the notes after them.", "values": {"magnetic_order": "antiferromagnetic", "kind_of_order_is_decided_in_this_method": true, "net_moment_μB_per_formula_unit": 0.0, "site_moments_μB": {"Zn": [0.3, -0.3], "F3": [0.17, -0.17]}, "list_of_orders": [{"order": "the ground state's order (spins opposed in all of the Zn–Zn pairs at 3.95 Å and all at 6.62 Å)", "energy_meV_per_magnetic_atom": -2.4}, {"order": "spins opposed in none of the Zn–Zn pairs at 3.95 Å and all at 6.62 Å", "energy_meV_per_magnetic_atom": -2.3}, {"order": "spins opposed in half of the Zn–Zn pairs at 3.95 Å and half at 6.62 Å", "energy_meV_per_magnetic_atom": -1.2}, {"order": "spins opposed in all of the Zn–Zn pairs at 3.95 Å and half at 6.62 Å", "energy_meV_per_magnetic_atom": -1.2}, {"order": "parallel spins", "energy_meV_per_magnetic_atom": 0}]}, "structure": {"cell": {"a": 7.896, "b": 8.343, "c": 10.281}, "sites": [["Cs", "4e", 0, 0.25, 0.5906], ["Ba", "4a", 0, 0, 0], ["Zn", "4c", 0.25, 0.25, 0.25], ["F", "4e", 0, 0.25, 0.1783], ["F", "4e", 0, 0.25, 0.8658], ["F", "16j", 0.2087, 0.0905, 0.3745]], "relaxed_in": "r²SCAN", "starting_structure": "a calculated one from the Alexandria database"}, "ground_state": {"method": "r²SCAN", "program": "dft", "energy_above_hull_meV_per_atom": 31}, "notes_on_the_results": {"notes": ["By their coarse meshes of k-points, the list's energies can be several meV off.", "Spins are opposed in all of the Zn–Zn pairs at 3.95 Å. The spins form alternating (101) layers, 3.1 Å apart.", "This is the lowest state found from eight collinear starts. The list's distances and energies, per Zn, are from rougher runs with fewer k-points, on the structure relaxed from parallel spins. With the full k-points, and relaxed only where that promised a gain, this state lies 2.4 meV per Zn below parallel spins. Relaxing this order promised next to no gain, so its structure is the one to which the parallel start relaxed. The list leaves out further states, from −1.1 up."]}}